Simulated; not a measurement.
{"subject": "Diffusion of one Au adatom on Fe(110)", "series": ["Adatoms on Fe(110), in which the adatom changes", "Au adatoms on metals' bcc (110) faces, in which the substrate's metal changes"], "substrate": "The cell has Fe₆₄ and one adatom, in 9.91 × 9.91 Å at 109°, and is 21.6 Å high. It was cut from the bcc crystal (a = 2.861 Å in RPBE), with close-packed rows along x, and its lowest 32 atoms are held. In RPBE the slab's moments of over 0.3 μB are all parallel. The clean slab was relaxed in each semilocal method, also from one random shake, which found nothing lower by over 0.02 eV. No other reconstruction was tried, whatever the real face does.", "method": {"RPBE": "Plane-wave PAW in the DFT code, with a cutoff of 420 eV (the middle of a smooth one), 3 × 3 k-points centred on Γ, Gaussian smearing of 0.15 eV extrapolated to zero, and a dipole correction. Spin is collinear, with a free moment. Each site and saddle is converged to 0.03 eV/Å on DFT's own forces, and each saddle's DFT curvature along its path is negative or nearly zero, unless a doubt says otherwise. Forces had an SCF tolerance of 1e-6 eV an atom, which is looser than the default. Each energy had the default, and the program's search for lower electronic states. In a magnetic slab that search keeps the order of the slab's moments.", "r²SCAN+rVV10": "Converged in the same way at its own lattice constant (-0.2%), with a cutoff of 510 eV. Its points began at RPBE's, and it had no search of its own for other sites or paths.", "search": "The learned potential PET-OMat-S v1.0.0, corrected to this case's 8 RPBE points, proposed the structures. From 6 unlike places it found 1 site and traced 2 paths between sites, and 2 exchanges with one surface atom, of which DFT followed the lowest if it came within about 0.6 eV of the hops. Every energy here is DFT's, but which sites a saddle joins, and the stability of each point in other directions, rest on that corrected potential. An exchange that DFT didn't follow can still end far below the adatom's lowest site.", "left_out": "The energies have no zero-point or thermal part, and no spin–orbit coupling. The cell is neutral, and the surface has no defects but those named."}, "known_errors": ["Against 87 measured barriers on flat faces, mostly of metals, r²SCAN+rVV10's median error is 26% (0.08 eV), more often too high than too low, which misses our mark of 20%. Between cases that share an adatom or a substrate and differ by over 0.1 eV, it has the right order in 169 of 186 pairs, with a mean error of 47% of the mean difference. The measurements have errors too, and those of different laboratories sometimes differ severalfold. On the 67 that all three have, the median errors are 25% in r²SCAN+rVV10, 26% in PBEsol and 19% in RPBE.", "Against 26 measured adsorption energies of metal atoms, nearly all on metals, r²SCAN+rVV10's median error is 26% (0.53 eV; always guessing the measured median gives 15%), and it binds too strongly in 21. That misses our mark of 10%.", "A harder search from other starts, begun on another potential, was made for 24 random cases of this sort. It changed none of 31 barriers by over 0.03 eV, and 2 more had a value in only one of the searches. Rearranged structures are only met by chance, and it met one over 0.1 eV below the usual search's lowest in 1 of those cases. In one its lowest site was 1.6 eV (20%) higher.", "In 15 random cases on flat metals, two more layers with a finer k-mesh and more vacuum changed barriers by a mean of 0.01 eV (2% of their mean size) and at most 0.03 eV, and adsorption energies by a mean of 0.04 eV (1% or less of their mean size) and at most 0.14 eV. In 1 case the larger cell gave no barrier. In one more the two cells' lowest sites were unlike structures, 2.8 eV apart.", "In 11 random cases on flat metals, a wider cell changed barriers by a mean of 0.01 eV (3% of their mean size) and at most 0.07 eV, and adsorption energies by a mean of 0.04 eV (1% of their mean size) and at most 0.11 eV. In one more the two cells' lowest sites were unlike structures, 1.1 eV apart."], "meanings": "An adsorption energy is from the clean slab and the free atom, and is negative where the atom binds. A barrier for hopping is the highest saddle on the lowest route that was found from the adatom's lowest site to a copy of it, less that site's energy. A structure counts as rearranged, and not as a site, if an atom of the slab has left its place, or if the adatom lies over 2 Å below where it would touch the slab from above (by covalent radii).", "energies_eV": {"barrier for hopping, in the easiest direction": {"RPBE": 0.252, "r²SCAN+rVV10": 0.316}, "adsorption energy": {"RPBE": -3.119, "r²SCAN+rVV10": -4.261}}, "rates_per_second": {"about": "At 25, 100, 250 and 400 °C, for crossing one copy of that saddle from the site that its barrier counts from, by transition-state theory with no tunnelling or recrossing. Every method takes RPBE's prefactors, which treat the adatom alone, on a held slab, as a quantum harmonic oscillator. The prefactors haven't been checked against measurements, and an error of 0.1 eV in a barrier changes a rate 49-fold at 25 °C and 5.6-fold at 400 °C.", "hopping, in the easiest direction": {"prefactor": "1.0e12, 1.0e12, 1.0e12, 1.0e12 (from vibrations of 1.0, 1.8 and 3.2 THz at the site, and 1.7 and 3.3 THz across the saddle)", "RPBE": "5.6e7, 4.0e8, 3.8e9, 1.3e10", "r²SCAN+rVV10": "4.6e6, 5.5e7, 9.1e8, 4.4e9"}}, "routes_in_RPBE": {"barrier for hopping, in the easiest direction": "Routes of this height span the whole plane. On the corrected potential one of them has 1 move, of 2.5 Å, and advances by (0.8, -2.3) Å."}, "sites_and_saddles_in_RPBE": {"lowest site": {"place": "a long bridge (the lattice's own site)", "nearest_neighbours_A": "2 Fe at 2.57, 2 Fe at 2.80", "height_over_the_clean_slab's_outermost_atom_A": 2.03, "most_displaced_atom_of_the_slab": "Fe, by 0.11 Å", "adatom's_Bader_charge_e": -0.45, "adatom's_Hirshfeld_moment_muB_along_the_top_layer's": 0.22, "change_in_the_work_function_eV": -0.1, "atoms_around_the_adatom_A": "Au 0.00 0.00 0.00; Fe -0.89 -1.25 -2.06; Fe 0.89 1.25 -2.06; Fe 1.63 -1.15 -1.97; Fe -1.63 1.15 -1.97; Fe 0.00 0.00 -4.05; Fe 3.33 1.18 -2.02; Fe -0.01 -3.53 -2.03; Fe -3.33 -1.19 -2.03; Fe 0.01 3.53 -2.03"}, "saddle of the hop": {"energy_over_the_lowest_site_eV": 0.252, "place": "a short bridge", "nearest_neighbours_A": "2 Fe at 2.53", "height_over_the_clean_slab's_outermost_atom_A": 2.12, "most_displaced_atom_of_the_slab": "Fe, by 0.08 Å", "adatom's_Bader_charge_e": -0.43, "adatom's_Hirshfeld_moment_muB_along_the_top_layer's": 0.18, "change_in_the_work_function_eV": -0.08, "adatom's_rough_share_of_the_motion_along_the_path": 0.96, "atoms_around_the_adatom_A": "Au 0.00 0.00 0.00; Fe 1.29 0.00 -2.17; Fe -1.29 0.00 -2.17; Fe 0.42 2.32 -2.04; Fe -0.42 -2.32 -2.04; Fe 2.08 -2.34 -2.11; Fe -2.08 2.34 -2.11"}}, "clean_surface": {"work_function_eV": {"RPBE": 4.62, "r²SCAN+rVV10": 4.99}, "top_layer's_d_band_centre_from_the_Fermi_level_eV": {"RPBE": {"Fe": -0.7}}, "largest_Hirshfeld_moment_of_an_atom_muB": {"RPBE": 2.73, "r²SCAN+rVV10": 2.88}}, "free_atom": {"moment_muB": {"RPBE": 1.0, "r²SCAN+rVV10": 1.0}}, "run_times": ["r²SCAN+rVV10 relaxation of a bulk metal in the DFT code (1 atoms): 10 s on 8 vCPUs (AMD EPYC).", "r²SCAN+rVV10 relaxation of a clean slab (64 atoms): 313 s on 16 vCPUs (AMD EPYC).", "RPBE relaxation of a bulk metal in the DFT code (1 atoms): 7 s on 8 vCPUs (AMD EPYC).", "RPBE relaxation of a clean slab, 2 runs (64 atoms): 170 to 349 s each on 16 vCPUs (Intel Xeon).", "search for sites and paths on the learned potential PET-OMat-S v1.0.0 (65 atoms): 99 s on 8 vCPUs (Intel Xeon).", "RPBE single points that steer the search in the DFT code, 3 runs (65 atoms): 13 to 17 s each on one H100.", "search for sites and paths on the learned potential PET-OMat-S v1.0.0, corrected to the DFT points so far, 2 runs (65 atoms): 134 to 280 s each on 8 vCPUs (AMD EPYC).", "RPBE points that settle a minimum, and its search for lower states, in the DFT code (65 atoms): 28 s on one H100.", "RPBE points that settle a saddle, and its search for lower states, in the DFT code (65 atoms): 30 s on one H100.", "RPBE single point of a clean slab, with the search for lower states, in the DFT code (64 atoms): 142 s on 16 vCPUs (AMD EPYC).", "RPBE states of a free atom in the DFT code (1 atoms): 9 s on 8 vCPUs (AMD EPYC).", "RPBE single points for the adatom's vibrations in the DFT code, 2 runs (65 atoms): 36 to 38 s each on one H100.", "r²SCAN+rVV10 single point of a clean slab, with the search for lower states, in the DFT code (64 atoms): 958 s on 16 vCPUs (Intel Xeon).", "r²SCAN+rVV10 states of a free atom in the DFT code (1 atoms): 33 s on 8 vCPUs (AMD EPYC).", "r²SCAN+rVV10 points that settle a minimum, and its search for lower states, in the DFT code (65 atoms): 48 s on one H100.", "r²SCAN+rVV10 points that settle a saddle, and its search for lower states, in the DFT code (65 atoms): 60 s on one H100."]}